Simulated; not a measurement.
{"material": "amorphous SiO₂/largely crystalline HfO₂ with an oxide layer of 50% Ba and 50% Y, at 3.6×10¹⁴ cations/cm²", "family": "thinner and thicker dipole layers between amorphous silica and largely crystalline hafnia", "design": {"dopant": "Y", "codopant": "Ba", "share": 50, "cations": 4}, "added_cations_1e14_per_cm2": {"Ba": 1.81, "Y": 1.81}, "method": "Learned potentials made this structure. NEP89 quenched the two films, and PET-MAD relaxed them, and then, with every mass set to 25 u, melted the middle of the stack at 5000 K, held it at 3200 K for 4.5 ps, cooled it to 1400 K in 9 ps and then to 100 K, and relaxed it. r²SCAN at 500 eV (PAW, Γ point, dipole correction) then relaxed it for up to 12 steps, towards 0.12 eV/Å. Atoms tagged 0 stayed where the potentials put them, and those tagged 2 moved as one body. The undoped stacks' and crystalline oxides' values were calculated beforehand in the DFT code, with the same PAW files. A threshold shift is the vacuum step of a blank, which is the same stack with a layer of HfO₂, less this stack's. The blank's layer has as many cations as this one. What HSE06 adds to the blank is taken from a blank with eight. No cell was tested for whether bonds still join the silica to the hafnia.", "check_against_measurements": "At this dose the method failed its check. With La, Al and Y, mean shifts from the blank were 0.165 V off, where predicting no shift gives 0.166, though the three came out in the measured order. From the stack with no layer, which wasn't the check's zero, they were 0.05 V off. The measured values were interpolated or scaled from other doses, and the other elements and quantities are unchecked at this one. No measured shift was compared for Ba. Measured with Y alone, in other stacks: −0.14 V for 0.1 nm of its oxide, and −0.22 V for 0.7 nm (Zheng et al., IEEE Transactions on Electron Devices, 2022).", "limits": "There is no silicon channel, gate metal or fixed charge, and the layer was put at the interface by hand. The potentials have no explicit long-range electrostatics. PET-MAD's energies favour large dipoles more than r²SCAN's do, so it probably exaggerates differences between layers. The slab's free faces can set its gap. The melt's height is fixed by an assumed volume for each oxide, which the added thickness mostly repeats.", "note": "This is one small glass. Its step scatters from glass to glass by 0.6 to 1.2 V, depending on the layer, so only the mean of many is a prediction. A state's shares are as the DFT code divides it among the atoms, and another division would give other shares.", "zero_of_the_shifts": "The blank only adds HfO₂ to HfO₂, which should shift nothing, yet its vacuum step lies 0.21 ± 0.05 V from that of the stack with no layer, for an unknown cause. So the zero of these shifts is unsure by about that much, and those from the blank were mostly more negative than the measured ones.", "threshold_shift_of_all_cells_V": {"mean": -0.535, "standard_error": 0.074, "cells": 128, "mean_from_the_stack_with_no_layer": -0.322}, "r2SCAN": {"vacuum_step_hafnia_less_silica_eV": -0.892, "slab_gap_eV": 3.935, "highest_filled_state_shares": {"O": 0.95, "Si": 0.01, "Hf": 0.03, "Y": 0.0, "Ba": 0.0}, "lowest_empty_state_shares": {"O": 0.53, "Si": 0.02, "Hf": 0.3, "Y": 0.11, "Ba": 0.05}, "threshold_shift_V": -0.651, "largest_force_left_eV_per_angstrom": 0.489, "dopants": {"Ba": {"effective_coordination_number": 5.5, "oxygen_bond_angstrom": 2.697, "share_of_its_oxygens_on_Si": 0.46, "share_of_its_oxygens_on_Hf": 0.62}, "Y": {"effective_coordination_number": 5.11, "oxygen_bond_angstrom": 2.233, "share_of_its_oxygens_on_Si": 0.55, "share_of_its_oxygens_on_Hf": 0.64}}, "Si_O_Si_bridges": 43, "oxygens_on_one_Si": 10, "O_O_bonds": 0}, "structure_from_the_learned_potentials": {"cell_angstrom": [10.5, 10.5, 28.0], "elements": "O Si Si Si O O O Si O O O O O O O Si O O Si Si O O Si O O Si O O Si O Si O Si O Si O O O Si O O O O O Si Si O O O Si O O O O Si O O Si O O O O O Si O Si O Si Si Si O O O O O Hf O Hf O O Hf Hf Hf Hf Hf O O O Hf O O O O Hf O Hf O O O O O O O O O O O O O Hf O Hf Hf O Hf Hf O O O O Hf Hf O O O Hf O O Hf O Hf Hf Hf O O O Hf O O O O Hf O O O Y O O Ba O Y O Ba", "tags": "111010100110101011000100100011101000011111101111011010101000010100111010111121111111212121222221221212221222122122211111211122211122221122122121111111111", "positions_angstrom": [[0.552, 7.767, 12.694], [6.131, 9.901, 10.124], [1.862, 8.255, 11.811], [6.634, 8.382, 7.429], [9.1, 5.186, 15.675], [3.826, 2.789, 8.744], [7.506, 10.337, 10.817], [9.465, 2.589, 8.197], [0.504, 2.255, 7.733], [8.645, 6.629, 12.931], [1.404, 7.964, 10.248], [0.215, 10.23, 7.691], [5.212, 8.82, 10.946], [9.564, 5.928, 6.01], [5.247, 0.752, 9.856], [0.152, 10.073, 6.055], [9.521, 4.262, 12.671], [7.405, 4.957, 11.292], [8.408, 1.641, 5.76], [4.251, 2.934, 7.204], [5.741, 6.997, 7.431], [5.669, 7.322, 13.074], [5.97, 5.375, 7.352], [7.142, 5.053, 6.288], [5.139, 6.101, 10.784], [5.689, 0.572, 6.022], [8.088, 7.968, 6.886], [10.138, 7.206, 8.32], [10.402, 1.784, 10.748], [1.476, 4.709, 13.154], [6.079, 4.819, 10.381], [8.391, 1.663, 7.395], [4.468, 2.178, 10.141], [6.766, 9.087, 8.871], [2.854, 0.858, 6.068], [1.548, 0.157, 5.396], [4.211, 0.313, 5.352], [0.995, 0.878, 9.918], [0.068, 7.082, 9.889], [7.404, 7.209, 15.144], [5.427, 3.379, 10.724], [8.812, 9.244, 12.854], [0.776, 3.026, 11.295], [4.683, 4.481, 6.905], [9.455, 7.87, 12.319], [4.823, 7.433, 11.695], [5.401, 8.914, 15.304], [9.256, 2.352, 9.761], [3.076, 2.492, 6.143], [7.858, 4.106, 15.403], [0.33, 5.592, 10.635], [6.43, 4.784, 8.788], [9.331, 7.759, 10.699], [9.149, 4.119, 7.8], [5.896, 7.513, 14.688], [2.651, 0.53, 7.678], [2.186, 9.762, 12.252], [9.586, 7.378, 6.787], [9.504, 0.503, 5.362], [8.792, 3.213, 5.361], [6.974, 1.133, 5.171], [3.366, 1.986, 11.285], [6.045, 9.573, 6.516], [8.12, 5.125, 12.72], [5.433, 1.809, 7.059], [8.686, 4.574, 6.307], [9.672, 0.94, 11.889], [8.225, 0.177, 12.206], [0.492, 4.526, 11.893], [1.196, 0.878, 8.312], [7.166, 4.595, 13.947], [10.424, 8.464, 5.889], [8.146, 10.442, 19.026], [1.195, 5.084, 18.732], [1.404, 10.372, 19.028], [8.422, 6.842, 16.817], [10.182, 1.299, 21.013], [3.063, 3.907, 18.515], [4.806, 7.857, 19.113], [0.212, 2.98, 16.971], [2.538, 1.106, 12.855], [10.096, 3.802, 18.662], [9.906, 9.398, 18.606], [6.775, 8.693, 18.71], [6.682, 5.078, 22.402], [4.796, 5.071, 18.668], [4.933, 9.03, 22.766], [5.236, 2.635, 19.119], [4.934, 7.662, 21.296], [7.971, 8.849, 17.099], [3.178, 3.828, 20.816], [6.682, 6.546, 21.007], [10.185, 3.828, 20.819], [10.182, 5.077, 22.405], [3.18, 1.299, 21.011], [6.66, 1.282, 18.529], [4.929, 3.781, 22.767], [1.435, 9.027, 22.768], [4.968, 6.335, 15.386], [10.181, 6.547, 21.012], [6.531, 1.291, 16.626], [1.434, 3.78, 22.779], [1.431, 0.97, 22.828], [8.432, 0.973, 22.827], [8.632, 2.748, 15.104], [8.428, 6.225, 22.825], [6.689, 3.826, 20.819], [4.933, 0.971, 22.82], [2.936, 5.381, 16.963], [4.932, 2.412, 21.295], [6.689, 9.075, 20.813], [1.453, 1.286, 17.523], [1.431, 7.662, 21.293], [1.431, 6.223, 22.826], [8.433, 7.664, 21.294], [1.447, 6.739, 17.638], [6.797, 4.138, 16.65], [10.304, 7.655, 17.059], [1.437, 2.572, 19.19], [1.513, 7.883, 19.202], [10.182, 10.324, 22.399], [3.181, 9.355, 18.685], [10.33, 0.172, 17.117], [3.991, 1.397, 14.09], [3.184, 6.548, 21.011], [6.684, 10.327, 22.398], [10.184, 9.076, 20.812], [8.565, 7.82, 19.259], [6.782, 4.501, 18.664], [5.303, 10.233, 18.512], [1.431, 2.414, 21.302], [8.434, 2.416, 21.3], [3.181, 10.323, 22.398], [8.437, 3.782, 22.777], [3.04, 2.674, 17.03], [8.71, 5.24, 18.365], [3.181, 5.076, 22.403], [6.686, 1.298, 21.008], [3.053, 7.93, 17.195], [4.934, 6.224, 22.829], [8.435, 9.03, 22.769], [4.584, 6.593, 17.34], [3.181, 9.075, 20.811], [6.625, 6.653, 17.84], [7.308, 0.853, 13.26], [0.122, 3.511, 14.772], [2.991, 0.046, 17.042], [1.196, 1.817, 14.095], [3.96, 4.152, 14.377], [3.231, 7.387, 12.052], [4.757, 0.381, 15.81], [8.192, 2.778, 19.055], [8.534, 0.135, 15.301]]}, "structure_after_r2SCAN": {"cell_angstrom": [10.5, 10.5, 28.0], "elements": "O Si Si Si O O O Si O O O O O O O Si O O Si Si O O Si O O Si O O Si O Si O Si O Si O O O Si O O O O O Si Si O O O Si O O O O Si O O Si O O O O O Si O Si O Si Si Si O O O O O Hf O Hf O O Hf Hf Hf Hf Hf O O O Hf O O O O Hf O Hf O O O O O O O O O O O O O Hf O Hf Hf O Hf Hf O O O O Hf Hf O O O Hf O O Hf O Hf Hf Hf O O O Hf O O O O Hf O O O Y O O Ba O Y O Ba", "tags": "111010100110101011000100100011101000011111101111011010101000010100111010111121111111212121222221221212221222122122211111211122211122221122122121111111111", "positions_angstrom": [[0.732, 7.655, 12.662], [6.153, 9.926, 10.113], [2.066, 8.194, 11.825], [6.634, 8.382, 7.429], [9.637, 5.4, 15.38], [3.826, 2.789, 8.744], [7.467, 10.304, 10.96], [9.465, 2.589, 8.197], [0.504, 2.255, 7.733], [8.693, 6.644, 12.522], [1.676, 7.924, 10.23], [0.215, 10.23, 7.691], [5.153, 8.876, 10.865], [9.564, 5.928, 6.01], [5.356, 0.811, 9.791], [0.152, 10.073, 6.055], [9.822, 4.365, 12.527], [7.565, 4.71, 11.193], [8.408, 1.641, 5.76], [4.251, 2.934, 7.204], [5.741, 6.997, 7.431], [6.006, 7.668, 13.012], [5.97, 5.375, 7.352], [7.142, 5.053, 6.288], [5.396, 6.13, 10.908], [5.689, 0.572, 6.022], [8.088, 7.968, 6.886], [10.138, 7.206, 8.32], [10.383, 1.779, 10.736], [1.814, 4.754, 12.804], [6.171, 4.784, 10.39], [8.391, 1.663, 7.395], [4.501, 2.183, 10.111], [6.766, 9.087, 8.871], [2.854, 0.858, 6.068], [1.548, 0.157, 5.396], [4.211, 0.313, 5.352], [0.93, 0.806, 9.917], [0.269, 7.156, 9.81], [8.107, 7.464, 14.808], [5.396, 3.406, 10.745], [9.093, 9.252, 12.837], [0.837, 3.024, 11.088], [4.683, 4.481, 6.905], [9.661, 7.883, 12.222], [5.013, 7.499, 11.727], [5.93, 8.725, 15.528], [9.22, 2.313, 9.75], [3.076, 2.492, 6.143], [8.444, 4.264, 15.256], [0.473, 5.622, 10.426], [6.43, 4.784, 8.788], [9.632, 7.989, 10.608], [9.149, 4.119, 7.8], [6.541, 7.558, 14.55], [2.651, 0.53, 7.678], [2.323, 9.704, 12.321], [9.586, 7.378, 6.787], [9.504, 0.503, 5.362], [8.792, 3.213, 5.361], [6.974, 1.133, 5.171], [3.379, 1.874, 11.197], [6.045, 9.573, 6.516], [8.374, 5.085, 12.526], [5.433, 1.809, 7.059], [8.686, 4.574, 6.307], [9.597, 1.063, 11.956], [8.276, 0.086, 12.306], [0.731, 4.55, 11.649], [1.196, 0.878, 8.312], [7.553, 4.609, 13.863], [10.424, 8.464, 5.889], [8.985, 10.846, 18.646], [1.943, 5.534, 18.483], [2.41, 10.877, 18.789], [9.161, 7.175, 16.509], [11.005, 1.757, 20.748], [3.79, 4.443, 18.276], [5.664, 8.323, 18.845], [0.974, 3.345, 16.719], [2.84, 1.044, 12.876], [10.869, 4.198, 18.407], [10.841, 9.779, 18.435], [7.629, 9.135, 18.403], [7.505, 5.536, 22.137], [5.53, 5.561, 18.435], [5.757, 9.488, 22.501], [6.115, 3.102, 18.853], [5.757, 8.12, 21.031], [8.643, 9.167, 16.694], [4.001, 4.285, 20.551], [7.505, 7.003, 20.742], [11.009, 4.285, 20.554], [11.005, 5.534, 22.14], [4.003, 1.756, 20.746], [7.51, 1.737, 18.179], [5.752, 4.238, 22.501], [2.258, 9.484, 22.503], [5.795, 6.275, 15.221], [11.004, 7.004, 20.746], [7.358, 1.471, 16.288], [2.257, 4.238, 22.513], [2.254, 1.427, 22.563], [9.255, 1.431, 22.562], [9.263, 2.944, 14.89], [9.252, 6.682, 22.56], [7.512, 4.283, 20.554], [5.756, 1.429, 22.555], [3.666, 5.9, 16.729], [5.756, 2.87, 21.03], [7.513, 9.533, 20.548], [2.377, 1.7, 17.247], [2.254, 8.119, 21.028], [2.254, 6.681, 22.56], [9.256, 8.121, 21.029], [2.179, 7.207, 17.4], [7.49, 4.249, 16.568], [11.05, 7.959, 16.631], [2.26, 3.024, 18.918], [2.025, 8.365, 18.948], [11.005, 10.781, 22.134], [4.184, 9.922, 18.409], [11.306, 0.458, 16.899], [4.419, 1.395, 13.892], [4.007, 7.005, 20.746], [7.508, 10.784, 22.133], [11.007, 9.534, 20.547], [9.412, 8.27, 18.962], [7.497, 4.936, 18.466], [6.177, 10.706, 18.387], [2.254, 2.872, 21.037], [9.257, 2.874, 21.035], [4.004, 10.781, 22.132], [9.26, 4.239, 22.512], [3.794, 3.232, 16.754], [9.494, 5.622, 18.058], [4.004, 5.533, 22.138], [7.509, 1.755, 20.743], [3.773, 8.421, 17.087], [5.757, 6.681, 22.563], [9.259, 9.488, 22.504], [5.335, 7.092, 17.053], [4.004, 9.533, 20.546], [7.415, 6.981, 17.591], [7.377, 0.523, 13.534], [0.708, 3.821, 14.57], [4.029, 0.583, 16.75], [1.532, 1.861, 14.066], [4.649, 4.146, 14.443], [3.442, 7.358, 12.153], [5.836, 0.422, 15.235], [9.048, 3.168, 18.843], [9.67, 0.434, 15.066]]}, "run_times": ["melt and quench of 2 cells with the learned potential PET-MAD, 64 runs (153 atoms): 1,870 to 5,090 s each on 4 vCPUs (AMD EPYC, Intel Xeon).", "r²SCAN relaxation, 128 runs (153 atoms): 103 to 1,250 s each on 16 vCPUs (AMD EPYC, Intel Xeon).", "HSE06 single point, 4 runs (153 atoms): 381 to 768 s each on 16 vCPUs (AMD EPYC, Intel Xeon)."]}